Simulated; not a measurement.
{"formula": "La2RuAu3Al4", "space_group": "P-4m2", "property": "Bader charges", "method": {"name": "r²SCAN, with Bader's analysis of the density", "program": "our DFT code", "known_error": "In our tests on over 100 crystals, our DFT code's and VASP's mean charges of an element differed by 0.01 e in the median, and by about 0.3 e at most, in perchlorates, where our DFT code's match a calculation with all the electrons."}, "notes": ["Sites are numbered by element in the order of the structure's list, and are given only where an element's atoms differ by 0.05 e or more.", "A Bader charge is not an oxidation state: in a salt it's usually smaller, and in an alloy it also counts how the atoms share the space.", "Our own script averages the atoms' charges, and gives any maximum of the density on a bond between two like atoms of a non-metal or metalloid to those atoms.", "Electrons between the atoms, as in an electride, count as an atom's unless the density has a maximum there.", "The values leave out spin–orbit coupling."], "structure": {"cell": {"a": 4.357, "c": 10.611}, "sites": [["La", "2g", 0, 0.5, 0.247], ["Ru", "1a", 0, 0, 0], ["Au", "1b", 0.5, 0.5, 0], ["Au", "2g", 0, 0.5, 0.6343], ["Al", "1c", 0.5, 0.5, 0.5], ["Al", "1d", 0, 0, 0.5], ["Al", "2g", 0, 0.5, 0.8776]], "relaxed_in": "r²SCAN", "starting_structure": "a calculated one from the Alexandria database"}, "values": {"mean_charges_e": {"La": 1.59, "Ru": -1.7, "Au": -2.64, "Al": 1.61}, "charges_of_unlike_sites_e": {"Au1": -2.04, "Au2": -2.94, "Al1": 1.59, "Al2": 1.56, "Al3": 1.64}, "mean_basin_volumes_Å3": {"La": 21.8, "Ru": 26.1, "Au": 32.3, "Al": 8.8}}, "ground_state": {"method": "r²SCAN", "program": "our DFT code", "energy_above_hull_meV_per_atom": 65, "magnetic_order": "none"}, "run_times": {"this_property": ["Our DFT code, r²SCAN single point with Bader charges (10 atoms, 432 k-points): 55 s on 4 vCPUs (AMD EPYC)."]}}